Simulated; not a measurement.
{"film": "phosphosilicate glass with one P to eight Si", "guest": "Os", "charge": "0", "method": "Plane-wave PAW DFT in our DFT code, at Γ, in fixed periodic cells with one added atom of the guest. Many starts were proposed by a learned potential, and r²SCAN found every structure here, with a cutoff of 330 eV, coarse grids and a held total spin. Energies are single points at those structures, with a free spin and the program's search for lower electronic states, in r²SCAN, r²SCAN+rVV10 and PBEsol at 570 eV, and in HSE06 and DD-PBE0 at 510 eV. (The cutoffs are smooth, and the program's warnings quote their upper ends, 10% higher.) Another method may prefer another site, spin or path than r²SCAN's. DD-PBE0 is PBE0 with 1/ε∞ of exact exchange, here 0.46. A full shell with a wide gap was tested for a magnetic state only in r²SCAN. There is no spin–orbit coupling, and no thermal or zero-point term. A cell's highest filled and lowest empty Kohn–Sham levels are given where they lie at the guest, shifted for its images, which can put them outside the gap.", "cells": "The film is modelled by 5 periodic cells, with no surface, which were chosen from 12 for a low energy and a wide gap. Each was built from chosen groups, with no dangling bond, by Wooten, Winer and Weaire's bond switching on our own rough springs, at a chosen 2.2 g/cm³, so its chemistry is assumed, and a deposited film has more defects. The learned potential PET-MAD-S 1.6 then relaxed each, with or without a brief anneal, and kept whichever of 50 or more local disturbances lowered it, and r²SCAN+rVV10 relaxed it to zero stress. This record uses 3 of them.", "check_against_measurements": "This film and charge haven't been checked. In the method's main check, which it missed, singly charged ions' barriers in SiO₂ and As₂Se₃ were about a quarter too low. Six looser comparisons were from 56% too low to 31% too high, and four disputed or doubtful measurements were missed by factors of 2 to 9.", "known_errors": "Cells' barriers scatter by a median 21% of their mean. A missed chain leaves a barrier too high, and a missed site too low. Searched twice as hard from another seed, 11 barriers under 2.8 eV moved by a mean of 7% (37% at worst). Higher ones are usually too high: 11 moved by a mean of 12% (39% at worst), mostly downwards. The RPA, at r²SCAN's structures, differed from 113 full shells' barriers by a mean of 4%, and VASP's r²SCAN from 14 barriers by 1%. In cells four times as large, 9 barriers at charge +1 moved by a mean of 1.4%, and 3 other saddles weren't found again. Real films have rarer and deeper traps, and other defects, than a few small cells do.", "film_alone": {"atoms_in_a_cell": {"Si": 32, "P": 4, "O": 74}, "density_g_per_cm3": 2.31, "r²SCAN_permittivity_at_Γ_as_a_median_of_three_cells": {"static": 4.0, "optical": 2.19}, "gap_at_Γ_eV": {"r²SCAN": 6.0, "r²SCAN+rVV10": 5.88, "PBEsol": 5.3, "HSE06": 7.1, "DD-PBE0": 10.04}}, "definitions": "A cell's barrier is the highest top on the lowest chain of hops found that takes the guest from its lowest site to a site at least 10 Å away, and counts from the lowest site. The search, in r²SCAN, pulled the guest from the low sites in many directions, ran elastic bands between some of them, converged the saddles that mattered, and relaxed to both sides of each. The other methods were run only at the first site and r²SCAN's one or two highest tops, so they can miss their own highest. It's that atom's own barrier, with no field and no other defect. The charge is the whole cell's, and the barrier has no correction for its images. The film's strain energy is that of its atoms as they stand, with the guest taken away, over the untouched film. Its lasting change compares the last site with the first, each emptied and relaxed. Two of the film's atoms count as bonded up to 0.33 Å over their covalent radii's sum, unless both are Si, Ge, B or P and they share two or more N, O or C neighbours. A bond is listed as broken or made only if their distance also changes by over 0.5 Å, and a metal's contacts with metals, Si or Ge aren't listed.", "this_charge's_mean_energy_over_the_stablest_at_mid-gap_eV": {"r²SCAN": 0.0, "HSE06": 0.0}, "mean_barrier_eV": {"r²SCAN": 2.83, "r²SCAN+rVV10": 2.8, "PBEsol": 2.69, "HSE06": 2.89, "DD-PBE0": 3.09}, "methods_spread_percent_of_r²SCAN's": 14, "methods_agree_on_the_cells'_order": false, "rates": {"about": "log₁₀ of the rate a second of such a move, from each method's mean barrier, with an assumed prefactor of 10¹³ a second, no field, and the film and the charge unchanged. An error of 0.2 eV is 1.5 powers of ten at 400 °C.", "100 °C": {"r²SCAN": -25.2, "r²SCAN+rVV10": -24.8, "PBEsol": -23.3, "HSE06": -26.0, "DD-PBE0": -28.7, "r²SCAN's_slowest_and_fastest_cells": [-29.6, -21.1]}, "400 °C": {"r²SCAN": -8.2, "r²SCAN+rVV10": -8.0, "PBEsol": -7.1, "HSE06": -8.6, "DD-PBE0": -10.1, "r²SCAN's_slowest_and_fastest_cells": [-10.6, -5.9]}}, "by_cell": {"cell 1": {"search": "9 paths that a learned potential proposed, 910 pulls (164 of them drawing together atoms of the film that had lost a bond) and 13 bands met 341 sites and 92 converged saddles, in 32,536 force calls, of which the last 4,377 gained little or nothing.", "barrier_eV": {"r²SCAN": 2.8, "r²SCAN+rVV10": 2.77, "PBEsol": 2.52, "HSE06": 3.0, "DD-PBE0": 3.49}, "r²SCAN": {"lowest_site": {"film's_bonds_changed": {"broken": {"P–O": 1}}, "neighbours_Å": "O 2.04, O 2.06, P 2.14, O 2.63", "guest's_Bader_charge_e": 0.79, "cell's_moment_μB": 2.0, "guest's_Hirshfeld_moment_μB": 1.73, "highest_filled_level": {"over_the_film's_valence_edge_eV": 2.37, "share_on_the_guest": 0.63}, "lowest_empty_level": {"over_the_film's_valence_edge_eV": 4.05, "share_on_the_guest": 0.79}, "film's_strain_energy_eV": 5.67, "atoms_within_3.6_Å_of_the_guest_xyz": "O 1.79 -0.35 0.91; O -1.95 0.31 -0.62; P 0.28 -1.39 -1.60; O 0.09 -2.02 1.68; P 1.38 -1.36 1.98; P -2.43 -0.59 -1.73; O -1.32 -1.50 -2.32; O -0.20 2.95 0.94; O 0.29 -2.91 -1.09; O 2.23 2.22 0.23; O 1.21 -1.19 -2.72; O 1.25 -0.56 3.31"}, "highest_top": {"distance_from_the_lowest_site_Å": 9.9, "film's_bonds_changed_since_then": {"broken": {"Si–O": 1}, "made": {"P–O": 1}}, "neighbours_Å": "O 1.78, O 2.26, Si 2.30, Si 2.34, O 2.64", "guest's_Bader_charge_e": -0.19, "cell's_moment_μB": 2.0, "guest's_Hirshfeld_moment_μB": 1.38, "highest_filled_level": {"over_the_film's_valence_edge_eV": 2.21, "share_on_the_guest": 0.59}, "lowest_empty_level": {"over_the_film's_valence_edge_eV": 3.82, "share_on_the_guest": 0.59}, "film's_strain_energy_eV": 8.47, "atoms_within_3.6_Å_of_the_guest_xyz": "O -0.36 -0.22 1.73; O 0.42 -0.13 -2.22; Si -1.77 -1.29 0.72; Si -0.79 2.13 -0.59; O 2.27 0.93 -0.98; Si 1.31 1.31 -2.22; O -1.32 -2.78 0.18; O 0.24 2.45 -1.86; O 1.90 -2.08 1.49; O -3.08 -0.84 -0.14; O 2.77 0.34 1.61; O -0.53 3.26 0.58; O -0.16 -2.66 -2.22; Si 3.35 0.88 0.21; Si 0.48 -1.52 -3.14; O -2.25 2.53 -1.17"}, "hops": [{"top_eV": 2.29, "neighbours_at_the_top_Å": "O 1.88, O 1.98, P 2.28, Si 2.52", "next_site_eV": 1.29, "neighbours_there_Å": "O 1.86, O 2.14, Si 2.30, O 2.34", "guest_moves_Å": 3.8, "film's_largest_move_Å": 1.9, "lesser_sites_passed": 8}, {"top_eV": 2.52, "neighbours_at_the_top_Å": "O 2.07, O 2.14, O 2.18, Si 2.40", "next_site_eV": 1.54, "neighbours_there_Å": "O 1.93, P 2.17, O 2.21", "guest_moves_Å": 2.1, "film's_largest_move_Å": 1.1, "lesser_sites_passed": 1}, {"top_eV": 2.62, "top_is": "the highest point of a pull or a band, as no saddle converged", "neighbours_at_the_top_Å": "O 2.00, O 2.08", "next_site_eV": 1.23, "neighbours_there_Å": "O 1.75, Si 2.26, O 2.28, Si 2.30, O 2.31", "guest_moves_Å": 1.4, "film's_largest_move_Å": 2.1, "lesser_sites_passed": 2}, {"top_eV": 2.4, "top_is": "the highest point of a pull or a band, as no saddle converged", "neighbours_at_the_top_Å": "O 1.95, P 2.13, O 2.14", "next_site_eV": 0.97, "neighbours_there_Å": "O 1.73, P 2.16, O 2.33", "guest_moves_Å": 3.1, "film's_largest_move_Å": 2.7, "lesser_sites_passed": 3}, {"top_eV": 2.33, "neighbours_at_the_top_Å": "O 1.72, P 2.19, O 2.43, Si 2.45", "next_site_eV": 0.74, "neighbours_there_Å": "O 1.74, O 1.94, P 2.25, Si 2.31", "guest_moves_Å": 2.6, "film's_largest_move_Å": 2.0}, {"top_eV": 2.8, "neighbours_at_the_top_Å": "O 1.78, O 2.26, Si 2.30, Si 2.34, O 2.64", "next_site_eV": 2.37, "neighbours_there_Å": "O 1.96, O 2.13, Si 2.24", "guest_moves_Å": 2.6, "film's_largest_move_Å": 2.3, "lesser_sites_passed": 4}], "film's_bonds_changed_at_the_end": {"broken": {"Si–O": 1}, "made": {"P–O": 1}}, "lasting_change_in_the_film_eV": 0.0}}, "cell 2": {"search": "12 paths that a learned potential proposed, 752 pulls (178 of them drawing together atoms of the film that had lost a bond) and 42 bands met 394 sites and 81 converged saddles, in 32,448 force calls, of which the last 5,413 gained little or nothing.", "barrier_eV": {"r²SCAN": 3.16, "r²SCAN+rVV10": 3.11, "PBEsol": 2.96, "HSE06": 3.0, "DD-PBE0": 2.97}, "r²SCAN": {"lowest_site": {"film's_bonds_changed": {"broken": {"Si–O": 1, "P–O": 2}, "made": {"Si–O": 1}}, "neighbours_Å": "O 1.87, O 1.87, O 2.03, P 2.06", "guest's_Bader_charge_e": 1.27, "cell's_moment_μB": 0.0, "guest's_Hirshfeld_moment_μB": 0.02, "highest_filled_level": {"over_the_film's_valence_edge_eV": 1.68, "share_on_the_guest": 0.53}, "lowest_empty_level": {"over_the_film's_valence_edge_eV": 3.39, "share_on_the_guest": 0.64}, "film's_strain_energy_eV": 10.34, "atoms_within_3.6_Å_of_the_guest_xyz": "O 0.34 1.66 0.80; O -0.50 -1.81 0.03; O 1.56 -0.79 1.02; P -1.54 0.64 -1.21; Si 0.54 -3.07 0.13; Si -0.56 3.01 0.90; O -3.07 0.39 -1.01; O -1.54 1.52 -2.54; Si 2.36 -0.51 2.36; O 1.61 -2.92 -1.12"}, "highest_top": {"distance_from_the_lowest_site_Å": 1.8, "film's_bonds_changed_since_then": {"made": {"Si–O": 1, "P–O": 2}}, "neighbours_Å": "O 2.04, O 2.19, P 2.19, O 2.33", "guest's_Bader_charge_e": 0.47, "cell's_moment_μB": 0.0, "guest's_Hirshfeld_moment_μB": 0.02, "highest_filled_level": {"over_the_film's_valence_edge_eV": 3.03, "share_on_the_guest": 0.78}, "lowest_empty_level": {"over_the_film's_valence_edge_eV": 4.68, "share_on_the_guest": 0.69}, "film's_strain_energy_eV": 4.34, "atoms_within_3.6_Å_of_the_guest_xyz": "O -1.59 -1.20 0.42; O -0.25 0.79 -2.02; P -2.13 0.40 0.33; O 0.26 -1.21 1.98; O 0.46 -2.93 -0.01; O -2.11 1.15 1.76; Si -0.46 -2.69 1.35; Si 0.35 -0.44 -3.00; O -2.50 1.46 -0.98; O 0.00 -1.94 -2.54; Si -1.39 2.05 -2.03; Si 0.00 -3.23 -1.55"}, "hops": [{"top_eV": 1.49, "neighbours_at_the_top_Å": "O 1.79, O 2.12, P 2.13", "next_site_eV": 0.88, "neighbours_there_Å": "O 1.83, P 2.09, O 2.27, O 2.41", "guest_moves_Å": 1.7, "film's_largest_move_Å": 1.4, "lesser_sites_passed": 2}, {"top_eV": 3.16, "neighbours_at_the_top_Å": "O 2.04, O 2.19, P 2.19, O 2.33", "next_site_eV": 1.25, "neighbours_there_Å": "O 1.93, O 2.15, Si 2.23, O 2.25", "guest_moves_Å": 2.7, "film's_largest_move_Å": 2.3, "lesser_sites_passed": 1}, {"top_eV": 2.53, "top_is": "the highest point of a pull or a band, as no saddle converged", "neighbours_at_the_top_Å": "O 2.00, O 2.08, Si 2.38", "next_site_eV": 1.06, "neighbours_there_Å": "O 2.02, O 2.04, O 2.07, Si 2.32, Si 2.33", "guest_moves_Å": 3.4, "film's_largest_move_Å": 1.3, "lesser_sites_passed": 1}, {"top_eV": 1.64, "neighbours_at_the_top_Å": "O 2.01, O 2.15, O 2.21, Si 2.23", "next_site_eV": 1.26, "neighbours_there_Å": "O 1.88, O 2.13, Si 2.22, O 2.27", "guest_moves_Å": 1.5, "film's_largest_move_Å": 1.2, "lesser_sites_passed": 1}, {"top_eV": 2.71, "top_is": "the highest point of a pull or a band, as no saddle converged", "neighbours_at_the_top_Å": "O 1.99, O 2.07, Si 2.27, Si 2.55, O 2.61, O 2.63, O 2.68", "next_site_eV": 1.82, "neighbours_there_Å": "O 1.92, O 2.10, O 2.24, Si 2.26, O 2.43", "guest_moves_Å": 2.2, "film's_largest_move_Å": 0.9, "lesser_sites_passed": 3}, {"top_eV": 2.92, "top_is": "the highest point of a pull or a band, as no saddle converged", "neighbours_at_the_top_Å": "O 1.99, O 2.04, O 2.09, Si 2.22, Si 2.25, O 2.42, O 2.53", "next_site_eV": 2.34, "neighbours_there_Å": "O 1.90, O 2.05, Si 2.18, O 2.51, O 2.70", "guest_moves_Å": 3.3, "film's_largest_move_Å": 1.5, "lesser_sites_passed": 3}], "film's_bonds_changed_at_the_end": {"broken": {"Si–O": 2}, "made": {"Si–O": 1, "P–O": 2}}, "lasting_change_in_the_film_eV": -5.15}}, "cell 3": {"search": "9 paths that a learned potential proposed, 388 pulls (91 of them drawing together atoms of the film that had lost a bond) and 13 bands met 236 sites and 41 converged saddles, in 16,429 force calls, of which the last 3,918 gained little or nothing.", "barrier_eV": {"r²SCAN": 2.52, "r²SCAN+rVV10": 2.5, "PBEsol": 2.58, "HSE06": 2.66, "DD-PBE0": 2.8}, "r²SCAN": {"lowest_site": {"film's_bonds_changed": {"broken": {"Si–O": 1}}, "neighbours_Å": "O 1.96, O 2.08, Si 2.24", "guest's_Bader_charge_e": 0.12, "cell's_moment_μB": 2.0, "guest's_Hirshfeld_moment_μB": 1.76, "highest_filled_level": {"over_the_film's_valence_edge_eV": 2.99, "share_on_the_guest": 0.7}, "lowest_empty_level": {"over_the_film's_valence_edge_eV": 4.21, "share_on_the_guest": 0.8}, "film's_strain_energy_eV": 5.03, "atoms_within_3.6_Å_of_the_guest_xyz": "O 1.16 1.49 0.54; O -1.14 -1.71 -0.30; Si 0.79 -0.57 -2.01; O -1.20 1.12 2.16; O -2.24 0.84 -2.03; P 2.69 1.59 0.43; O 1.65 -1.98 -1.87; O -2.03 2.46 0.00; O 3.19 0.20 -0.18; O -0.47 -0.93 -3.05; Si -2.45 1.89 1.46; O 1.69 0.43 -2.95; P -1.67 -3.08 -0.48"}, "highest_top": {"distance_from_the_lowest_site_Å": 6.3, "film's_bonds_changed_since_then": {"made": {"Si–O": 1}}, "neighbours_Å": "O 2.00, P 2.26, O 2.37", "guest's_Bader_charge_e": 0.34, "cell's_moment_μB": 2.0, "guest's_Hirshfeld_moment_μB": 1.8, "highest_filled_level": {"over_the_film's_valence_edge_eV": 3.19, "share_on_the_guest": 0.83}, "lowest_empty_level": {"over_the_film's_valence_edge_eV": 4.73, "share_on_the_guest": 0.77}, "film's_strain_energy_eV": 1.87, "atoms_within_3.6_Å_of_the_guest_xyz": "O -1.25 -1.07 -1.14; P -1.08 -1.98 0.14; O 1.60 1.21 -1.25; O -1.78 -1.52 1.50; O 0.36 0.65 2.75; O 0.04 -3.12 0.30; Si 0.81 2.29 -2.25; O -0.49 1.58 -2.86; O -2.32 2.27 -1.04; Si 1.31 -0.63 3.11; O 0.89 -2.12 2.61; O 2.60 -2.23 0.59; Si 1.33 -2.95 1.29; O 3.54 0.06 -0.20"}, "hops": [{"top_eV": 2.22, "top_is": "the highest point of a pull or a band, as no saddle converged", "neighbours_at_the_top_Å": "O 1.97, O 2.16, Si 2.57, O 2.66", "next_site_eV": 1.61, "neighbours_there_Å": "O 2.03, O 2.05, Si 2.27", "guest_moves_Å": 2.4, "film's_largest_move_Å": 2.2, "lesser_sites_passed": 4}, {"top_eV": 2.27, "neighbours_at_the_top_Å": "O 1.99, O 2.30, Si 2.38, O 2.39", "next_site_eV": 0.86, "neighbours_there_Å": "O 1.88, O 2.07, Si 2.26", "guest_moves_Å": 1.9, "film's_largest_move_Å": 1.2, "lesser_sites_passed": 3}, {"top_eV": 2.39, "neighbours_at_the_top_Å": "O 2.02, O 2.19", "next_site_eV": 0.85, "neighbours_there_Å": "O 1.91, O 2.13, Si 2.24", "guest_moves_Å": 4.2, "film's_largest_move_Å": 1.4, "lesser_sites_passed": 3}, {"top_eV": 2.52, "neighbours_at_the_top_Å": "O 2.00, P 2.26, O 2.37", "next_site_eV": 0.83, "neighbours_there_Å": "O 1.74, P 2.15, O 2.27", "guest_moves_Å": 5.2, "film's_largest_move_Å": 1.7, "lesser_sites_passed": 4}, {"top_eV": 1.5, "neighbours_at_the_top_Å": "O 1.73, P 2.15", "next_site_eV": 0.58, "neighbours_there_Å": "O 1.75, O 1.99, P 2.21, Si 2.37", "guest_moves_Å": 2.4, "film's_largest_move_Å": 2.6}, {"top_eV": 1.89, "neighbours_at_the_top_Å": "O 1.91, Si 2.25, O 2.64", "next_site_eV": 1.77, "neighbours_there_Å": "O 1.92, Si 2.24, O 2.33", "guest_moves_Å": 2.7, "film's_largest_move_Å": 1.7, "lesser_sites_passed": 2}], "film's_bonds_changed_at_the_end": {"broken": {"Si–O": 1}, "made": {"Si–O": 1}}, "lasting_change_in_the_film_eV": 0.0}}}, "run_times": ["further relaxations at one charge, in r²SCAN at the searches' cutoff, in our DFT code, 3 runs (111 atoms): 138 to 223 s each on one H100.", "a stretch of the search for hops, in r²SCAN at the searches' cutoff, in our DFT code, 8 runs (111 atoms): 539 to 4,243 s each on one H100.", "searches for saddles and their ends with a learned potential, and not DFT, 6 runs (111 atoms): 613 to 767 s each on one shared H100.", "saddles from proposed paths, in r²SCAN at the searches' cutoff, in our DFT code, 3 runs (111 atoms): 417 to 625 s each on one H100.", "single points in r²SCAN, with the search for lower states, in our DFT code, 11 runs (110 to 111 atoms): 61 to 2,070 s each on 8 vCPUs (AMD EPYC 9755).", "single points in r²SCAN, then r²SCAN+rVV10, then PBEsol, with the search for lower states, in our DFT code, 8 runs (111 atoms): 257 to 681 s each on 8 vCPUs (AMD EPYC 9755).", "single points in HSE06, then DD-PBE0, with the search for lower states, in our DFT code, 8 runs (111 atoms): 39 to 137 s each on one H100.", "relaxations of the film with the guest taken out, in r²SCAN at the searches' cutoff, in our DFT code, 3 runs (110 atoms): 208 to 536 s each on 4 vCPUs (AMD EPYC 9755).", "bands that could complete a lower chain, in r²SCAN at the searches' cutoff, in our DFT code, 3 runs (111 atoms): 63 to 103 s each on one H100."]}